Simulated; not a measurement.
{"formula": "VRuIr2", "space_group": "Ama2", "property": "relaxed structure and formation energy", "method": {"name": "r²SCAN", "program": "dft", "known_error": "On alloys and other crystals with few anions or none in our tests, it missed measured formation enthalpies by 0.05 eV per atom and volumes by 1.5% on average. Its competing phases and elements may have used any of our builds. Put on one zero, their energies agreed within 0.13 meV per atom in nine of ten, but about one magnetic run in fifty ended in another state."}, "notes": ["A learned potential took the relaxation's first steps, and DFT finished it. No distortion of lower symmetry was looked for, except any that an order of spins or orbitals brings, so the crystal may be unstable against one.", "The values with spin–orbit coupling rest on a further run, with no atom moved. All the others leave it out.", "The hull is built from a list of measured and predicted phases of these elements, in the same method. Most of those were relaxed by a learned potential and then loosely by DFT, which in a few left the potential's cell as it was.", "In our tests the cohesive energies of 22 transition metals missed by 0.4 eV per atom on average, and a compound carries its elements' errors in proportion.", "The states at the Fermi level are averaged over about 0.1 eV.", "A label such as Ir1 counts that element's sites, in the structure's order.", "The formation energy is relative to bcc V, hcp Ru and fcc Ir."], "values": {"formation_energy_eV_per_atom": -0.438, "energy_above_hull_meV_per_atom": 0, "cohesive_energy_eV_per_atom": 6.74, "band_gap_eV": 0.0, "states_at_fermi_level_per_eV_per_atom": 0.75, "unenhanced_sommerfeld_coefficient_mJ_per_K2_per_mol_of_atoms": 1.77, "density_g_per_cm3": 16.31, "volume_Å3_per_atom": 13.65, "magnetic_order": "none", "formation_energy_with_spin_orbit_eV_per_atom": -0.441, "band_gap_with_spin_orbit_eV": 0.0, "states_at_fermi_level_with_spin_orbit_per_eV_per_atom": 0.74, "dimensions_of_bonding": 3, "is_polar": true, "nearest_neighbours_Å": {"V–Ru": 2.64, "V–Ir": 2.65}, "neighbours": {"V": "4 Ru (2 at 2.64, 1 at 2.68 and 1 at 2.73 Å) and 8 Ir at 2.65 to 2.72 Å [anticuboctahedron]", "Ru": "4 V (2 at 2.64, 1 at 2.68 and 1 at 2.73 Å), 2 Ru at 2.65 Å and 6 Ir at 2.67 to 2.75 Å [anticuboctahedron]", "Ir1": "4 V (2 at 2.66, 1 at 2.71 and 1 at 2.72 Å), 4 Ir (2 at 2.67, 1 at 2.69 and 1 at 2.72 Å) and 4 Ru (2 at 2.67, 1 at 2.69 and 1 at 2.73 Å) [anticuboctahedron]", "Ir2": "4 V (2 at 2.65, 1 at 2.69 and 1 at 2.72 Å), 6 Ir at 2.66 to 2.72 Å and 2 Ru at 2.68 and 2.75 Å [anticuboctahedron]"}, "shortest_distances_of_other_pairs_Å": {"V–V": 3.77}, "lowest_mixture_of_other_formulas": [{"formula": "VIr3", "space_group": "P6_3/mmc", "share_of_atoms": 0.667, "formation_energy_eV_per_atom": -0.554, "structure_is_from": "the Materials Project"}, {"formula": "V3Ru5", "space_group": "Pbam", "share_of_atoms": 0.222, "formation_energy_eV_per_atom": -0.29, "structure_is_by_analogy": true}, {"formula": "Ru", "share_of_atoms": 0.111}], "energy_above_that_mixture_meV_per_atom": -4}, "structure": {"cell": {"a": 4.296, "b": 9.37, "c": 5.427}, "sites": [["V", "4b", 0.25, 0.1654, 0], ["Ru", "4b", 0.25, 0.4169, 0.2556], ["Ir", "4b", 0.25, 0.1679, 0.5014], ["Ir", "4b", 0.25, 0.4166, 0.7485]], "relaxed_in": "r²SCAN", "before_relaxation": {"source": "a calculated one from the Open Quantum Materials Database", "space_group": "Ama2", "cell": {"a": 4.317, "b": 9.41, "c": 5.444}, "sites": [["V", "4b", 0.25, 0.1659, 0], ["Ru", "4b", 0.25, 0.4168, 0.2551], ["Ir", "4b", 0.25, 0.1681, 0.501], ["Ir", "4b", 0.25, 0.4166, 0.7477]]}}, "notes_on_the_results": {"notes": ["The VIr₃ in the mixture lies 19 meV per atom below a measured form, which is in space group Pm-3m (COD 1538096).", "Another structure of this formula, one from OQMD in space group Amm2, lies 1 meV per atom above the crystal, which counts as a tie, and has nearly the same volume.", "No lower state came from starting with parallel or opposed spins."]}, "run_times": {"relaxation_and_ground_state": ["The learned potential PET-OMat, first guess at the structure, which DFT may not use (8 atoms): 9 s on 4 vCPUs (AMD EPYC).", "r²SCAN single point, 8 runs (8 atoms): from 14 s (96 k-points, spin-polarised) to 75 s (864 k-points) on 4 vCPUs (Intel Xeon), summing to 5.2 min.", "r²SCAN single point, 4 runs (16 atoms, spin-polarised, light settings): from 15 s to 27 s (both of those: 150 k-points) on 16 vCPUs (AMD EPYC), summing to 84 s.", "r²SCAN relaxation (8 atoms, 360 k-points, 5 steps): 11 s on 16 vCPUs (AMD EPYC).", "r²SCAN single point with band energies (8 atoms, 420 k-points, bands at 317 k-points): 10 s on 16 vCPUs (AMD EPYC).", "r²SCAN single point with density of states (8 atoms, 189 k-points, 1,512-point k-mesh for the density of states): 25 s on 4 vCPUs (AMD EPYC).", "r²SCAN+SOC single point with density of states (8 atoms, 189 k-points, 1,512-point k-mesh for the density of states): 27 s on 16 vCPUs (AMD EPYC).", "Together these used 58 vCPU-minutes."]}}